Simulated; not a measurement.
{"formula": "Na2HfTe2S", "space_group": "C2/m", "property": "electric field gradients and quadrupole couplings", "method": {"name": "r²SCAN+rVV10", "program": "dft", "known_error": "In our tests on 74 crystals, 83 quadrupole couplings of various elements lay typically 10% from the measured ones, and within 25% four times in five, though small ones can be far off."}, "notes": ["The gradients are for atoms at rest. Vzz is the tensor's principal value of largest size. A coupling is the size of eQVzz/h, for the isotope's tabulated quadrupole moment Q (Stone, IAEA, INDC(NDS)-0833, 2021). A site's number counts its element's sites in the structure's order.", "Spin–orbit coupling is left out, which can move the gradients at and beside Hf and Te. In our tests it moved some heavy elements' by next to nothing, and Bi's in Bi₂Se₃ by over half.", "The remaining notes are on the crystal's structure and ground state.", "Without spin–orbit coupling, a narrow gap in r²SCAN+rVV10 of a compound of Sb, Te, Hg or Tl can be too wide as well as too narrow.", "With spin–orbit coupling a gap in r²SCAN+rVV10 is usually too narrow, so it needn't be nearer the real one than the gap without."], "structure": {"cell": {"a": 7.274, "b": 12.303, "c": 7.445, "beta": 108.63}, "sites": [["Na", "2a", 0, 0, 0], ["Na", "2d", 0, 0.5, 0.5], ["Na", "4g", 0, 0.3571, 0], ["Hf", "4h", 0, 0.1494, 0.5], ["Te", "8j", 0.2449, 0.1814, 0.2664], ["S", "4i", 0.1971, 0, 0.7061]], "relaxed_in": "r²SCAN+rVV10", "starting_structure": "a calculated one from the Open Quantum Materials Database"}, "values": {"sites": {"Na1": {"Vzz_1e21_V_per_m2": 0.199, "asymmetry": 0.15, "Vzz_axis": "along a", "isotope": "23Na", "quadrupole_coupling_size_MHz": 0.499, "highest_NQR_line_MHz": 0.251}, "Na2": {"Vzz_1e21_V_per_m2": 0.74, "asymmetry": 0.01, "Vzz_axis": "towards a neighbouring S", "isotope": "23Na", "quadrupole_coupling_size_MHz": 1.85, "highest_NQR_line_MHz": 0.924}, "Na3": {"Vzz_1e21_V_per_m2": 0.29, "asymmetry": 0.27, "Vzz_axis": "along b", "isotope": "23Na", "quadrupole_coupling_size_MHz": 0.719, "highest_NQR_line_MHz": 0.364}, "Hf": {"Vzz_1e21_V_per_m2": 3.34, "asymmetry": 0.31, "isotope": "177Hf", "quadrupole_coupling_size_MHz": 272, "highest_NQR_line_MHz": 57.7}, "Te": {"Vzz_1e21_V_per_m2": -9.01, "asymmetry": 0.34}, "S": {"Vzz_1e21_V_per_m2": 0.63, "asymmetry": 0.61, "isotope": "33S", "quadrupole_coupling_size_MHz": 1.05, "highest_NQR_line_MHz": 0.558}}}, "ground_state": {"method": "r²SCAN+rVV10", "program": "dft", "energy_above_hull_meV_per_atom": 27, "magnetic_order": "none"}, "run_times": {"this_property": ["r²SCAN+rVV10 single point with electric field gradients (12 atoms, 135 k-points): 12 s on 16 vCPUs (Intel Xeon)."]}}